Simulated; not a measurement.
{"formula": "Ga2SnF8", "space_group": "P-3m1", "property": "spin–orbit splittings at the band edges", "method": {"name": "r²SCAN with spin–orbit coupling", "program": "dft", "known_error": "In our tests on 11 semiconductors with no atom heavier than tellurium, r²SCAN's split-off energies were typically 5% under the measured ones (in Carrier and Wei, arXiv:cond-mat/0403409), while its gaps are usually too narrow, and its spin splittings have had only one test against measurement (Sakano et al., arXiv:1205.3005)."}, "notes": ["The bands, and so the gap, were made self-consistent with spin–orbit coupling, with no atom moved.", "The crystal has an inversion, which with time reversal keeps every level twofold, so no band's spins are split.", "The remaining notes are on the crystal's structure and ground state.", "The gap of a halide in r²SCAN is typically 25 to 35% too narrow, by our tests."], "structure": {"cell": {"a": 6.868, "c": 3.85}, "sites": [["Ga", "2d", "1/3", "2/3", 0.2596], ["Sn", "1a", 0, 0, 0], ["F", "2d", "1/3", "2/3", 0.7593], ["F", "6i", 0.1821, 0.8179, 0.2604]], "relaxed_in": "r²SCAN", "starting_structure": "a calculated one from the Alexandria database"}, "values": {"r²SCAN_gap_without_the_coupling_eV": 3.09, "r²SCAN_gap_with_the_coupling_eV": 3.06, "valence_top_at": "H", "conduction_bottom_at": "A", "valence_spin_splitting_meV": 0, "valence_spin_splitting_coefficient_α_eV_Å": 0, "conduction_spin_splitting_meV": 0, "conduction_spin_splitting_coefficient_α_eV_Å": 0}, "ground_state": {"method": "r²SCAN", "program": "dft", "energy_above_hull_meV_per_atom": 131, "magnetic_order": "none"}, "notes_on_the_results": {"notes": ["Without the coupling, neither edge is a threefold level that lies clear of the other bands, so no split-off energy is given."]}, "run_times": {"this_property": ["r²SCAN+SOC single point with band energies (11 atoms, 72 k-points, with a search for the band edges over many further k-points): 7 s on 16 vCPUs (AMD EPYC)."]}}